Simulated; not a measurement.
{"formula": "CaFeSi2O6", "space_group": "C2/c", "property": "the elastic constants, and the bulk, shear and Young's moduli, in a hybrid", "method": {"name": "small strains in a hybrid, starting from the crystal as relaxed in r²SCANh", "program": "dft", "run_in": "r²SCANh", "as_run": ["The DFT code strained the relaxed crystal in r²SCANh. Its stresses aren't corrected for its coarse k-mesh, since r²SCAN may not hold this insulator's state."], "by_quantity": ["bulk modulus: r²SCANh, Hill's mean"], "in_general": "The crystal is strained slightly along each independent direction, in the hybrid that relaxed it and its own magnetic order. Each cell's atoms are relaxed on a coarse k-mesh, and r²SCAN's change of stress on a fine one corrects for that, except in a magnetic or correlated insulator, or where a strain nearly closes r²SCAN's gap. The moduli are Hill's means at 0 K. The DFT code relaxes the crystal and each strained cell's atoms, and gives the stresses. Our own scripts combine them and fit the constants."}, "notes": ["The DFT code strained the relaxed crystal in r²SCANh. Its stresses aren't corrected for its coarse k-mesh, since r²SCAN may not hold this insulator's state."], "values": {"bulk_modulus_in_GPa": 120, "shear_modulus_in_GPa": 55, "Young's_modulus_in_GPa": 142}, "structure": {"cell": {"a": 9.828, "b": 8.99, "c": 5.235, "beta": 104.58}, "sites": [["Ca", "4e", 0, 0.2, 0.25], ["Fe", "4e", 0, 0.5904, 0.25], ["Si", "8f", 0.2117, 0.0929, 0.7667], ["O", "8f", 0.1201, 0.4088, 0.154], ["O", "8f", 0.136, 0.2469, 0.6765], ["O", "8f", 0.15, 0.0198, 0.0071]], "relaxed_in": "r²SCANh", "starting_structure": "a measured one from the Crystallography Open Database"}, "notes_on_the_results": {"notes": ["Elastic constants in GPa (atoms relaxed under strains of about 1%, x along a and y in the plane of a and b): C₁₁ = 219, C₁₂ = 91.1, C₁₃ = 69.1, C₂₂ = 180, C₂₃ = 68.1, C₃₃ = 269, C₄₄ = 68.1, C₅₅ = 46.2, C₆₆ = 33.2, C₁₅ = 17.8, C₂₅ = 14.5, C₃₅ = 27.7, C₄₆ = −8.2.", "A polycrystal, by Hill's mean: bulk modulus 120 GPa, shear modulus 54.6 GPa, Young's modulus 142 GPa, Poisson's ratio 0.30."]}, "run_times": {"this_calculation": ["r²SCANh relaxation in a fixed cell for the elastic constants, 9 runs (40 atoms, 20 k-points, spin-polarised): from 87 s (3 steps) to 7.5 min (7 steps) on 16 vCPUs, summing to 31 min."]}}